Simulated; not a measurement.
{"formula": "Ni2CoGe", "space_group": "P4/mmm", "property": "Bader charges", "method": {"name": "r²SCAN, with Bader's analysis of the density", "program": "our DFT code", "known_error": "In our tests on over 100 crystals, our DFT code's and VASP's mean charges of an element differed by 0.01 e in the median, and by about 0.3 e at most, in perchlorates, where our DFT code's match a calculation with all the electrons."}, "notes": ["Sites are numbered by element in the order of the structure's list, and are given only where an element's atoms differ by 0.05 e or more.", "A range is over the atoms of one site, which the magnetic order or its distortion makes unlike.", "A Bader charge is not an oxidation state: in a salt it's usually smaller, and in an alloy it also counts how the atoms share the space.", "Our own script averages the atoms' charges, and gives any maximum of the density on a bond between two like atoms of a non-metal or metalloid to those atoms.", "Electrons between the atoms, as in an electride, count as an atom's unless the density has a maximum there.", "The remaining notes are on the crystal's structure and ground state.", "r²SCAN puts the magnetic metals Cr, Fe and Co too low in energy beside many of their compounds, so one that has been made can seem unstable, most of all where that element is among its competing phases.", "r²SCAN can give a metal moments that are too large, or that the real one lacks, and can choose the wrong order."], "caution": "The crystal's structure or ground state is in some doubt; see the notes after the results.", "values": {"mean_charges_e": {"Ni": -0.13, "Co": 0.15, "Ge": 0.12}, "charges_of_unlike_sites_e": {"Ni": {"from": -0.16, "to": -0.11}}, "mean_basin_volumes_Å3": {"Ni": 10.9, "Co": 10.5, "Ge": 12.7}}, "structure": {"cell": {"a": 3.558, "c": 3.561}, "sites": [["Ni", "2e", 0, 0.5, 0.5], ["Co", "1a", 0, 0, 0], ["Ge", "1c", 0.5, 0.5, 0]], "relaxed_in": "r²SCAN", "starting_structure": "a calculated one from the Alexandria database"}, "ground_state": {"method": "r²SCAN", "program": "our DFT code", "energy_above_hull_meV_per_atom": 69, "magnetic_order": "antiferromagnetic"}, "notes_on_the_results": {"notes": ["The remaining notes are on the crystal's structure and ground state.", "In its magnetic order, a distortion strains the crystal by up to 2.7%, which is averaged out in the structure that is given."]}, "run_times": {"this_property": ["Our DFT code, r²SCAN single point with Bader charges (8 atoms, 2,352 k-points, spin-polarised): 42 s on 16 vCPUs (AMD EPYC)."]}}